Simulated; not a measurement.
{"formula": "TiFeIrAl", "space_group": "F-43m", "property": "point defect", "of": {"defect": "Al vacancy"}, "method": {"name": "DD-RSH-CAM supercell at one k-point, with the atoms held where r²SCAN left them after a search in PBEsol, and corrected for its size", "program": "VASP 6.6.1, with our DFT code for the band gap and the permittivities, and pydefect 0.10.1 for the correction"}, "notes": ["Charges from +3 to −3 were calculated, in a supercell of 64 atoms whose images lie 10.3 Å apart. There, at one mean-value k-point, away from Γ, VASP relaxed ten defect structures with PBEsol, and then, with r²SCAN, the best at each charge that the defect held. A relaxation stops, often at its first step in the second functional, once it is predicted to gain under 4 meV more in the first or 8 meV in the second, and that gain is counted. One that runs out of steps may have up to 50 meV left. The size correction (after Kumagai and Oba) uses a static permittivity of 45.", "The remaining notes are on the crystal's structure and ground state.", "In an intermetallic compound, boride, carbide or silicide of a transition metal, the gap in r²SCAN can be too wide as well as too narrow."], "caution": "Some of these results are doubtful; see the notes after them.", "values": {"stable_charges": null, "transition_levels": null}, "structure": {"cell": {"a": 5.946}, "sites": [["Ti", "4a", 0, 0, 0], ["Fe", "4c", 0.25, 0.25, 0.25], ["Ir", "4d", 0.75, 0.75, 0.75], ["Al", "4b", 0.5, 0.5, 0.5]], "relaxed_in": "r²SCAN", "starting_structure": "a calculated one from the Open Quantum Materials Database"}, "ground_state": {"method": "r²SCAN", "program": "our DFT code", "energy_above_hull_meV_per_atom": 0, "magnetic_order": "none"}, "notes_on_the_results": {"notes": ["VASP then ran DD-RSH-CAM on two of the defect's structures and on the perfect cell, with the atoms held. Those are the states that were stable in r²SCAN or might become so, and the hybrid hasn't tested any other charge. The valence-band top is the perfect cell's highest level, moved by r²SCAN's step from its k-point to the true top, and the gap of 1.5 eV is DD-RSH-CAM's by our DFT code. These values leave out spin–orbit coupling, which narrows the ground state's gap by 0.02 eV. DD-RSH-CAM's share of exact exchange falls from 100% at short range to 4% at long range, which is the inverse of the crystal's electronic permittivity, and is half way between at 0.3 Å. Where a band edge is made of d levels whose shell isn't full, DD-RSH-CAM's gap can be far too wide: by 1 to 3 eV in the monoxides from MnO to NiO (Liu et al., 2020, J. Phys.: Condens. Matter 32, 015502). In our tests it is 0.7 eV too wide in TiO₂, whose shell is empty, and in LiCoO₂, whose cobalt has no moment, it is 6.5 eV where HSE06 gives 4.2.", "Its levels in DD-RSH-CAM aren't settled, since not every run finished soundly.", "Counting from the valence-band top, the study from r²SCAN's energies, in HSE06's gap of 1.6 eV, has (0/−1) shallow, under 0.01 eV from the valence-band top by a hydrogen-like model; (−1/−2) shallow, about 0.015 eV from the valence-band top by a hydrogen-like model; (−2/−3) shallow, about 0.034 eV from the valence-band top by a hydrogen-like model.", "These further numbers aren't settled. DD-RSH-CAM has only a state at a charge of −3, and so no level."], "on_the_method": {"known_error": "This sort of defect wasn't checked systematically, but donors' levels deeper than 0.1 eV were 0.4 eV from measured ones on average, and anion vacancies' 0.2 eV."}}, "run_times": {"this_property": ["Our DFT code, r²SCAN DFPT permittivity and Born charges with their ground state (4 atoms, 9×9×9 k-mesh, 14×14×14 k-mesh for the density and further k-points of its own for the field's response): 38 s on 4 vCPUs (AMD EPYC).", "Our DFT code, RPA@r²SCAN dielectric matrix at one q-point with its ground state (4 atoms, 2×2×2 k-mesh, 472 empty bands, 150 eV screening cutoff): 7 s on 4 vCPUs (Intel Xeon).", "Our DFT code, DD-RSH-CAM single point (4 atoms, 7×7×7 k-mesh): 38 s on 16 vCPUs (Intel Xeon).", "Our DFT code, DD-RSH-CAM's screened stand-in single point with band energies (4 atoms, 7×7×7 k-mesh, bands at 1 k-point): 40 s on 16 vCPUs (Intel Xeon).", "Our DFT code, r²SCAN single point (4 atoms, 6×6×6 k-mesh): 3 s on 4 vCPUs (AMD EPYC).", "Our DFT code, HSE06 single point with band energies (4 atoms, 7×7×7 k-mesh, bands at 1 k-point): 18 s on 16 vCPUs (Intel Xeon).", "Our DFT code, r²SCAN single point with band energies (4 atoms, 7×7×7 k-mesh, bands at 4 k-points): 3 s on 4 vCPUs (AMD EPYC).", "Our DFT code, r²SCAN DFPT Γ-point phonons, permittivity and Born charges with their ground state (4 atoms, 9×9×9 k-mesh, 14×14×14 k-mesh for the density and further k-points of its own for the field's response): 46 s on 4 vCPUs (AMD EPYC).", "pydefect, finite-size charge corrections, 12 runs: 1 to 2 s each on 4 vCPUs (AMD EPYC), summing to 15 s.", "Its runs, timed or not, include those on the perfect crystal, and the semilocal search for the defect's structures."]}}